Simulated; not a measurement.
{"formula": "SrHF", "space_group": "Pnma", "property": "effective masses", "method": {"name": "r²SCAN without spin–orbit coupling or phonons, as the bare bands' conductivity masses, averaged over each edge's carriers at 300 K", "program": "The DFT code and BoltzTraP2 26.3.1", "known_error": "We have no test on bands as narrow as its holes', whose masses depend strongly on the functional, and whose real carriers often hop as small polarons, while in our tests the electrons' masses of 12 semiconductors were 8% off HSE06's."}, "notes": ["A carrier's mass is the harmonic mean over directions.", "The distance to the next band is the least at one k-point, among the states within 0.1 eV of the edge.", "Coordinates of k are in the reciprocal axes of the conventional cell.", "The remaining notes are on the crystal's structure and ground state.", "The gap in r²SCAN is typically 20 to 30% too narrow, by our tests."], "values": {"electron_mass_mₑ": 1.1, "electron_masses_by_direction_mₑ": {"along a": 0.77, "along c": 1.3, "along b": 1.4}, "electron_density_of_states_mass_mₑ": 1.8, "effective_density_of_conduction_states_at_300_K_per_cm3": 6e+19, "conduction_bottom_at": "near k = (0, 0.45, 0)", "distance_to_the_next_conduction_band_eV": 0.0, "hole_mass_mₑ": 3.5, "hole_masses_by_direction_mₑ": {"along a": 2.9, "along c": 2.9, "along b": 5.6}, "hole_density_of_states_mass_mₑ": 6.9, "effective_density_of_valence_states_at_300_K_per_cm3": 4.5e+20, "valence_top_at": "near k = (0, 0, 0.46)", "distance_to_the_next_valence_band_eV": 0.0}, "structure": {"cell": {"a": 8.21, "b": 4.115, "c": 5.817}, "sites": [["Sr", "4c", 0.1258, 0.25, 0.245], ["H", "4c", 0.3775, 0.25, -0.0036], ["F", "4c", 0.3736, 0.25, 0.4966]], "relaxed_in": "r²SCAN", "starting_structure": "a calculated one from the Open Quantum Materials Database"}, "ground_state": {"method": "r²SCAN", "program": "dft", "energy_above_hull_meV_per_atom": 15, "magnetic_order": "none"}, "run_times": {"this_property": ["r²SCAN single point with band energies, 3 runs (12 atoms, 48 k-points): from 7 s (bands at 2 k-points) to 16 s (bands at 60 k-points) on 4 vCPUs (Intel Xeon), summing to 34 s.", "r²SCAN single point with band energies, 4 runs (12 atoms, 48 k-points): from 6 s (bands at 288 k-points) to 11 s (bands at 320 k-points) on 16 vCPUs (Intel Xeon), summing to 34 s.", "BoltzTraP2, band interpolation and Boltzmann transport (12 atoms, 4 bands, 646 irreducible k-points): 29 s on 4 vCPUs (AMD EPYC).", "Together these used 13 vCPU-minutes."]}}